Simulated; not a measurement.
{"formula": "K2BeTe2", "space_group": "Ibam", "property": "band gap under pressure", "method": {"name": "r²SCAN+rVV10, from cells of slightly less and more volume with the shape and atoms relaxed, at 0 K", "program": "dft", "known_error": "In our tests of r²SCAN on nine mostly stiff crystals without moments, the gap's dE/d ln V was on average 1.0 eV from the measured one and its dE/dP 7 meV per GPa, though a soft crystal's error per GPa can be many times that."}, "notes": ["The slopes leave out spin–orbit coupling, which can change them.", "The remaining notes are on the crystal's structure and ground state.", "The gap in r²SCAN+rVV10 is typically 20 to 30% too narrow, by our tests.", "With spin–orbit coupling a gap in r²SCAN+rVV10 is usually too narrow, so it needn't be nearer the real one than the gap without."], "caution": "Some of these results are doubtful; see the notes after them.", "values": {"gap_slope_with_pressure_meV_per_GPa": 21.0, "gap_slope_with_log_volume_eV": -0.47, "least_direct_gap_slope_with_log_volume_eV": -0.43, "hydrostatic_bulk_modulus_GPa": 22.3}, "structure": {"cell": {"a": 7.119, "b": 13.76, "c": 6.598}, "sites": [["K", "8j", 0.1781, 0.3574, 0], ["Be", "4a", 0, 0, 0.25], ["Te", "8j", 0.1811, 0.1011, 0]], "relaxed_in": "r²SCAN+rVV10", "starting_structure": "a calculated one, made by putting other elements into a structure from the Materials Project or the Crystallography Open Database and relaxing it with the learned potential PET-OMat"}, "ground_state": {"method": "r²SCAN+rVV10", "program": "dft", "energy_above_hull_meV_per_atom": 0, "band_gap_eV": 2.87, "band_gap_with_spin_orbit_eV": 2.71, "magnetic_order": "none"}, "notes_on_the_results": {"notes": ["With 2% less and more volume (steps of 0.02 in ln V), and the shape and atoms relaxed, the pressure changes by +0.47 and −0.42 GPa, which is a bulk modulus of 22.3 GPa. Each 1% of volume changes a by 0.39%, b by 0.35% and c by 0.26%.", "The r²SCAN+rVV10 gap changes by +8 meV when squeezed and by −10 meV when stretched, so dE/d ln V is −0.47 eV and dE/dP is 21.0 meV per GPa.", "The least direct gap changes by +8 meV when squeezed and by −9 meV when stretched, so its dE/d ln V is −0.43 eV and its dE/dP is 19.3 meV per GPa.", "A slope of under 1 eV in the volume is within the method's error, so even its sign is unsure."]}, "run_times": {"this_property": ["r²SCAN+rVV10 relaxation in a fixed cell, 6 runs (10 atoms, 128 k-points): from 8 s (2 steps) to 16 s (3 steps) on 16 vCPUs (Intel Xeon), summing to 66 s.", "r²SCAN+rVV10 single point with band energies, 3 runs (10 atoms, 32 k-points, bands at 40 k-points): 22 to 23 s each on 4 vCPUs (Intel Xeon), summing to 68 s.", "Together these used 22 vCPU-minutes."]}}